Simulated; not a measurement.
{"formula": "La6CoIn2N", "space_group": "P-1", "property": "plasma frequency and Fermi velocity", "method": {"name": "r²SCAN", "program": "The DFT code and BoltzTraP2 26.3.1", "known_error": "In our tests on 28 metals, its plasma frequencies missed the measured ones by 13% in the median and were mostly too high, most of all in the magnets Fe and FeSn, at 1.7 and 2.6 times the measured."}, "notes": ["BoltzTraP2 interpolated the bands from 7501 irreducible k-points. The sums over the Fermi surface are at 300 K, without spin–orbit coupling. The plasma frequency is Drude's, unscreened. All electrons are taken to have one mean free path λ, which isn't calculated. Correlations that make electrons heavier are left out."], "values": {"plasma_frequency_eV": 1.63, "rms_fermi_velocity_1e5_m_per_s": 2.36, "resistivity_times_mean_free_path_1e-16_ohm_m2": 46.8, "lowest_plasma_frequency_eV": 1.46, "highest_plasma_frequency_eV": 1.73, "resistivity_times_mean_free_path_along_best_axis_1e-16_ohm_m2": 42.1, "resistivity_times_mean_free_path_along_worst_axis_1e-16_ohm_m2": 56.1}, "structure": {"cell": {"a": 7.307, "b": 7.309, "c": 7.546, "alpha": 119.34, "beta": 118.82, "gamma": 89.94}, "sites": [["La", "2i", 0.2066, 0.7125, 0.9785], ["La", "2i", 0.272, 0.2504, 0.5444], ["La", "2i", 0.2868, 0.228, 0.0207], ["Co", "1a", 0, 0, 0], ["In", "2i", 0.2514, 0.7476, 0.5001], ["N", "1e", 0.5, 0.5, 0]], "relaxed_in": "r²SCAN", "starting_structure": "a calculated one from the Alexandria database"}, "ground_state": {"method": "r²SCAN", "program": "dft", "energy_above_hull_meV_per_atom": 108, "magnetic_order": "none"}, "notes_on_the_results": {"notes": ["The plasma frequency is 1.73 eV at 20° from [110], 1.68 at 16° from [1−10] and 1.46 at 17° from the normal to the ab plane, with a root mean square of 1.63. On their own k-mesh, these sums have 0.53 states per eV and atom at the Fermi level.", "The resistivity times λ is 42.1 × 10⁻¹⁶ Ω m² at 18° from [110], 44.5 at 16° from [1−10] and 56.1 at 12° from the normal to the ab plane, with a harmonic mean of 46.8."]}, "run_times": {"this_property": ["r²SCAN single point with band energies, 14 runs (10 atoms, 210 k-points): from 20 s (bands at 320 k-points) to 2.2 min (bands at 1,500 k-points) on 16 vCPUs, summing to 16 min.", "BoltzTraP2, band interpolation and Boltzmann transport, 4 runs (10 atoms, 9 bands): from 3 s (148 irreducible k-points) to 70 s (2,756 irreducible k-points) on 4 vCPUs (AMD EPYC), summing to 89 s.", "BoltzTraP2, band interpolation and Boltzmann transport (10 atoms, 9 bands, 7,501 irreducible k-points): 2.6 min on 32 vCPUs (AMD EPYC).", "Together these used 5.9 vCPU-hours."]}}